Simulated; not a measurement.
{"formula": "Cs2PtH4", "space_group": "P4_2/mnm", "property": "relaxed structure and formation energy", "method": {"name": "r²SCAN", "program": "dft", "known_error": "On compounds other than oxides and halides in our tests, it missed measured formation enthalpies by 0.06 eV per atom and volumes by 1.6% on average. Its competing phases and elements may have used one too. Put on one zero, their energies agreed within 0.13 meV per atom in nine of ten, but about one magnetic run in fifty ended in another state."}, "notes": ["A learned potential took the relaxation's first steps, and DFT finished it. No distortion of lower symmetry was looked for, except any that an order of spins or orbitals brings, so the crystal may be unstable against one.", "The values with spin–orbit coupling rest on a further run, with no atom moved. All the others leave it out.", "The hull is built from a list of measured and predicted phases of these elements, in the same method. Most of those were relaxed by a learned potential and then loosely by DFT, which in a few left the potential's cell as it was.", "In our tests the cohesive energies of 22 transition metals missed by 0.4 eV per atom on average, and a compound carries its elements' errors in proportion.", "The formation energy leaves out zero-point energy, which matters with so much hydrogen.", "A label such as H1 counts that element's sites, in the structure's order.", "The formation energy is relative to bcc Cs, fcc Pt and H₂ molecules.", "The gap in r²SCAN is typically 20 to 30% too narrow, by our tests.", "With spin–orbit coupling a gap in r²SCAN is usually too narrow, so it needn't be nearer the real one than the gap without."], "structure": {"cell": {"a": 6.195, "c": 8.779}, "sites": [["Cs", "4d", 0, 0.5, 0.25], ["Pt", "2a", 0, 0, 0], ["H", "4e", 0, 0, 0.1878], ["H", "4f", 0.1883, 0.1883, 0]], "relaxed_in": "r²SCAN", "before_relaxation": {"source": "a calculated one from the Materials Project", "space_group": "P4_2/mnm", "cell": {"a": 6.191, "c": 8.852}, "sites": [["Cs", "4d", 0, 0.5, 0.25], ["Pt", "2a", 0, 0, 0], ["H", "4e", 0, 0, 0.1865], ["H", "4f", 0.1886, 0.1886, 0]]}}, "values": {"formation_energy_eV_per_atom": -0.487, "energy_above_hull_meV_per_atom": 0, "cohesive_energy_eV_per_atom": 2.83, "band_gap_eV": 3.61, "gap_is_direct": false, "least_direct_gap_eV": 3.65, "density_g_per_cm3": 4.58, "volume_Å3_per_atom": 24.07, "magnetic_order": "none", "formation_energy_with_spin_orbit_eV_per_atom": -0.481, "band_gap_with_spin_orbit_eV": 3.28, "least_direct_gap_with_spin_orbit_eV": 3.33, "dimensions_of_bonding": 3, "is_polar": false, "nearest_neighbours_Å": {"Pt–H": 1.65, "Cs–H": 3.15}, "neighbours": {"Cs": "8 H at 3.15 Å", "Pt": "4 H at 1.65 Å [PtH₄ square]", "H1": "1 Pt at 1.65 Å and 4 Cs at 3.15 Å", "H2": "1 Pt at 1.65 Å and 4 Cs at 3.15 Å"}, "shortest_distances_of_other_pairs_Å": {"Cs–Pt": 3.8}, "lowest_mixture_of_other_formulas": [{"formula": "Cs2PtH6", "space_group": "Fm-3m", "share_of_atoms": 0.643, "formation_energy_eV_per_atom": -0.476, "structure_is_from": "the Materials Project"}, {"formula": "Cs2PtH2", "space_group": "I4/mmm", "share_of_atoms": 0.357, "formation_energy_eV_per_atom": -0.403, "structure_is_by_analogy": true}], "energy_above_that_mixture_meV_per_atom": -37}, "notes_on_the_results": {"notes": ["Another structure of this formula, one built by analogy with a form of Na₂PtH₄, in space group I4/mmm, lies 4 meV per atom above the crystal, which counts as a tie, and has nearly the same volume.", "The relaxed crystal is itself among the listed phases, one from the Materials Project, and the Materials Project or the COD lists a sample in its space group.", "No moments survive from a start with parallel spins.", "The band gap is indirect, from Γ to a point near k = (0.31, 0.31, 0.05). The least direct gap lies at a point near k = (0.27, 0.27, 0). Here k is in the reciprocal axes of the conventional cell."]}, "run_times": {"relaxation_and_ground_state": ["r²SCAN single point, 3 runs (14 atoms): from 8 s (36 k-points) to 11 s (108 k-points) on 4 vCPUs (AMD EPYC), summing to 29 s.", "r²SCAN relaxation (14 atoms, 36 k-points, 5 steps): 13 s on 4 vCPUs (AMD EPYC).", "r²SCAN single point with band energies, 3 runs (14 atoms, 36 k-points): from 10 s (bands at 27 k-points) to 14 s (bands at 43 k-points) on 4 vCPUs (AMD EPYC), summing to 35 s.", "r²SCAN+SOC single point with band energies, 2 runs (14 atoms, 36 k-points): 8 s (bands at 13 k-points) and 8 s (with a search for the band edges over many further k-points) on 16 vCPUs (AMD EPYC).", "Together these used 9.4 vCPU-minutes."]}}